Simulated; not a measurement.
{"formula": "Mg5Ir6Sn", "space_group": "Cmmm", "property": "plasma frequency and Fermi velocity", "method": {"name": "r²SCAN", "program": "The DFT code and BoltzTraP2 26.3.1", "known_error": "In our tests on 28 metals, its plasma frequencies missed the measured ones by 13% in the median and were mostly too high, most of all in the magnets Fe and FeSn, at 1.7 and 2.6 times the measured."}, "notes": ["BoltzTraP2 interpolated the bands from 3531 irreducible k-points. The sums over the Fermi surface are at 300 K, without spin–orbit coupling. The plasma frequency is Drude's, unscreened. All electrons are taken to have one mean free path λ, which isn't calculated. Correlations that make electrons heavier are left out."], "values": {"plasma_frequency_eV": 6.88, "rms_fermi_velocity_1e5_m_per_s": 9.21, "resistivity_times_mean_free_path_1e-16_ohm_m2": 9.94, "lowest_plasma_frequency_eV": 6.7, "highest_plasma_frequency_eV": 6.99, "resistivity_times_mean_free_path_along_best_axis_1e-16_ohm_m2": 9.55, "resistivity_times_mean_free_path_along_worst_axis_1e-16_ohm_m2": 10.3}, "structure": {"cell": {"a": 4.404, "b": 13.198, "c": 6.21}, "sites": [["Mg", "2a", 0, 0, 0], ["Mg", "4i", 0, 0.3341, 0], ["Mg", "4j", 0, 0.3303, 0.5], ["Ir", "4l", 0, 0.5, 0.2488], ["Ir", "8n", 0, 0.1668, 0.2478], ["Sn", "2d", 0, 0, 0.5]], "relaxed_in": "r²SCAN", "starting_structure": "a calculated one from the Alexandria database"}, "ground_state": {"method": "r²SCAN", "program": "dft", "energy_above_hull_meV_per_atom": 39, "magnetic_order": "none"}, "notes_on_the_results": {"notes": ["The plasma frequency is 6.99 eV along a, 6.94 along b and 6.70 along c, with a root mean square of 6.88. On their own k-mesh, these sums have 0.32 states per eV and atom at the Fermi level.", "The resistivity times λ is 9.55 × 10⁻¹⁶ Ω m² along a, 9.94 along b and 10.3 along c, with a harmonic mean of 9.94.", "The remaining notes are on the crystal's structure and ground state.", "Spin–orbit coupling takes the ground state's density of states at the Fermi level from 0.36 to 0.46 per eV per atom."]}, "run_times": {"this_property": ["r²SCAN single point with band energies, 12 runs (12 atoms, 270 k-points): from 11 s (bands at 88 k-points) to 32 s (bands at 1,177 k-points) on 16 vCPUs, summing to 4.2 min.", "BoltzTraP2, band interpolation and Boltzmann transport, 4 runs (12 atoms): from 13 s (8 bands, 88 irreducible k-points) to 24 s (8 bands, 1,296 irreducible k-points) on 4 vCPUs (AMD EPYC), summing to 70 s.", "BoltzTraP2, band interpolation and Boltzmann transport (12 atoms, 8 bands, 3,531 irreducible k-points): 41 s on 32 vCPUs (AMD EPYC).", "Together these used 93 vCPU-minutes."]}}